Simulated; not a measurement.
{"formula": "BaLaMn2O6", "space_group": "P4/mmm", "property": "relaxed structure and formation energy", "method": {"name": "r²SCAN+U (U = 1.7 eV on Mn)", "program": "dft", "known_error": "On oxides and halides with a U in our tests, it missed measured formation enthalpies by 0.03 eV per atom and volumes by 1% on average. Its competing phases and elements may have used any of our builds. Put on one zero, their energies agreed within 0.13 meV per atom in nine of ten, but about one magnetic run in fifty ended in another state."}, "notes": ["A learned potential took the relaxation's first steps, and DFT finished it. No distortion of lower symmetry was looked for, except any that an order of spins or orbitals brings, so the crystal may be unstable against one.", "The hull is built from a list of measured and predicted phases of these elements, in the same method. Most of those were relaxed by a learned potential and then loosely by DFT, which in a few left the potential's cell as it was.", "The energies of the metals with a U, and of O₂, F₂ and Cl₂, each have a shift that is fitted to measured formation enthalpies.", "The states at the Fermi level are averaged over about 0.1 eV.", "A label such as O1 counts that element's sites, in the structure's order.", "The formation energy is relative to bcc Ba, double hcp La, Mn's fitted energy and O₂'s fitted energy.", "r²SCAN+U can choose the wrong magnetic order, or give one to a crystal that really has none."], "caution": "Some of these results are doubtful; see the notes after them.", "values": {"formation_energy_eV_per_atom": -2.78, "energy_above_hull_meV_per_atom": 0, "band_gap_eV": 0.0, "states_at_fermi_level_per_eV_per_atom": 0.09, "unenhanced_sommerfeld_coefficient_mJ_per_K2_per_mol_of_atoms": 0.22, "density_g_per_cm3": 6.69, "volume_Å3_per_atom": 11.97, "magnetic_order": "ferromagnetic", "kind_of_order_is_decided_in_this_method": true, "net_moment_μB_per_formula_unit": 7.0, "dimensions_of_bonding": 3, "is_polar": false, "nearest_neighbours_Å": {"Mn–O": 1.94, "La–O": 2.66, "Ba–O": 2.77}, "neighbours": {"Ba": "12 O (4 at 2.77 and 8 at 2.87 Å) [BaO₁₂ cuboctahedron]", "La": "12 O (8 at 2.66 and 4 at 2.77 Å) [LaO₁₂ cuboctahedron]", "Mn": "6 O (1 at 1.94, 4 at 1.96 and 1 at 1.97 Å) [MnO₆ octahedron, angles 86 to 94°]", "O1": "2 Mn at 1.97 Å (180° apart) and 4 Ba at 2.77 Å", "O2": "2 Mn at 1.94 Å (180° apart) and 4 La at 2.77 Å", "O3": "2 Mn at 1.96 Å (172° apart), 2 La at 2.66 Å and 2 Ba at 2.87 Å"}, "shortest_distances_of_other_pairs_Å": {"La–Mn": 3.38, "Ba–Mn": 3.4, "Mn–Mn": 3.88, "Ba–La": 3.91, "Ba–Ba": 3.91, "La–La": 3.91}, "lowest_mixture_of_other_formulas": [{"formula": "BaLa3Mn4O12", "space_group": "R-3c", "share_of_atoms": 0.667, "formation_energy_eV_per_atom": -2.9, "structure_is_from": "the Materials Project"}, {"formula": "BaMnO3", "space_group": "P6_3mc", "share_of_atoms": 0.333, "formation_energy_eV_per_atom": -2.539, "structure_is_from": "the Materials Project"}], "energy_above_that_mixture_meV_per_atom": 0}, "measured": ["Measured: saturation moment per atom 0.6 μB (A-site ordered perovskite, tetragonal, in 5 T field, magnetization)."], "structure": {"cell": {"a": 3.914, "c": 7.815}, "sites": [["Ba", "1a", 0, 0, 0], ["La", "1b", 0, 0, 0.5], ["Mn", "2h", 0.5, 0.5, 0.252], ["O", "1c", 0.5, 0.5, 0], ["O", "1d", 0.5, 0.5, 0.5], ["O", "4i", 0, 0.5, 0.2691]], "relaxed_in": "r²SCAN+U (U = 1.7 eV on Mn)", "before_relaxation": {"source": "a calculated one from the Materials Project", "space_group": "P4/mmm", "cell": {"a": 3.965, "c": 7.931}, "sites": [["Ba", "1a", 0, 0, 0], ["La", "1b", 0, 0, 0.5], ["Mn", "2h", 0.5, 0.5, 0.2521], ["O", "1c", 0.5, 0.5, 0], ["O", "1d", 0.5, 0.5, 0.5], ["O", "4i", 0, 0.5, 0.2717]]}}, "notes_on_the_results": {"notes": ["Through its 12 O, Ba shares faces with 4 Ba, 2 La and 8 Mn, and corners with 4 Ba and 8 La. Through its 12 O, La shares faces with 2 Ba, 4 La and 8 Mn, and corners with 8 Ba and 4 La. Through its 6 O, Mn shares faces with 4 Ba and 4 La, and corners with 6 Mn (Mn–O–Mn 172 to 180°).", "Another structure of this formula, one from the Materials Project in space group Imm2, lies 37 meV per atom above the crystal.", "Not all of this formula's structures in our list were calculated, and another may lie nearer to the crystal in energy than the one that is 37 meV per atom higher.", "The relaxed crystal is itself among the listed phases, one from the Materials Project, and the Materials Project or the COD lists a sample in its space group.", "The Mn ions lie on a symmetry axis and, by a rough count from the net moment, may have their d level partly filled, and no run started from a Jahn–Teller distortion that alternates from ion to ion. So r²SCAN+U could have missed a gap that needs such a distortion, or an order of the orbitals or charges.", "Occupations of the d shells' natural orbitals, out of 1 for each spin, with U = 1.7 eV on Mn: Mn, majority 1.00, 0.99 × 2, 0.65, 0.64 and minority 0.23 × 2, 0.10 × 3.", "The electrons with a U may settle in several states, and this is the lowest that a search found in this cell.", "The crystal comes out as a metal with its U, which suits insulators: a U favours moments, and an order of charges or orbitals that would open a gap can be missed."]}, "run_times": {"relaxation_and_ground_state": ["r²SCAN+U single point, 22 runs (spin-polarised): from 7 s (10 atoms, 75 k-points, light settings) to 28 s (20 atoms, 144 k-points, light settings) on 4 vCPUs (AMD EPYC), summing to 5.2 min.", "r²SCAN+U single point, 7 runs (spin-polarised): from 7 s (20 atoms, 108 k-points, light settings) to 16 s (20 atoms, 392 k-points) on 16 vCPUs (AMD EPYC), summing to 71 s.", "r²SCAN+U search for the lowest filling of the orbitals, 3 runs (10 atoms, 18 k-points, spin-polarised, light settings): 5 to 30 s each on 4 vCPUs (AMD EPYC), summing to 62 s.", "r²SCAN+U relaxation, 6 runs (spin-polarised): from 13 s (10 atoms, 294 k-points, 5 steps) to 28 s (20 atoms, 392 k-points, 5 steps) on 16 vCPUs (AMD EPYC), summing to 2.0 min.", "r²SCAN+U single point, 6 runs (10 atoms, 64 k-points, spin-polarised): 9 to 16 s each on 4 vCPUs (AMD EPYC), summing to 75 s.", "r²SCAN+U relaxation (10 atoms, 300 k-points, spin-polarised, 7 steps): 18 s on 16 vCPUs (AMD EPYC).", "r²SCAN+U single point with band energies, 3 runs (10 atoms, 810 k-points, spin-polarised): from 10 s (bands at 16 k-points) to 13 s (bands at 186 k-points) on 16 vCPUs (AMD EPYC), summing to 33 s.", "Together these used 94 vCPU-minutes."]}}